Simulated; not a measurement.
{"formula": "ThTcAsN", "space_group": "P4/nmm", "property": "orbital make-up of the electronic states", "method": {"name": "r²SCAN, with Löwdin's projections of the states", "program": "our DFT code", "known_error": "In our tests on 61 crystals, our DFT code and VASP agreed within 0.05 eV on a centre and 1 point on a share nine times in ten, but another choice of orbitals often changes a share by 10 to 60% of itself, and typically moves a centre by 0.1 eV, or by 0.3 for an early metal's d and 0.7 for a metal's p."}, "notes": ["Our DFT code projects the states on free atoms' orbitals, made orthogonal by Löwdin's method, and our own script averages over energy, so counts and shares are approximate.", "A shell's centre is the mean energy of the middle 80% of its filled states, over all its element's atoms, and its marks are the means around their 10% and 90% points. Its count includes its share of the bonds, so a formally empty shell has one too.", "What a shell has below the lowest energy that is counted, as in the 2s bands of N, O and F, is left out, so its count can be short.", "Energies are from the Fermi level, and states are counted down to −12 eV, or −17 for As 4s. A shell may have gaps between its marks, so its centre is a mean and needn't be a level. Weight in a distant band can pull a mark far out, and the centre too.", "Densities of states are of both spins, and are converged to about 5%, except beside narrow peaks and in dips. Those at the Fermi level are averaged over about 0.1 eV, so beside a steep edge they take in its tail.", "The rest of the states lies in shells that aren't named, such as most elements' outer s, or in no orbital, as between the atoms. Most metals' empty p shells aren't projected on, so their neighbours' counts and shares take in part of that weight.", "The d shell of Th is wide enough to take in part of the neighbours' states, so its weight in the filled states and at the Fermi level can be too high.", "The f shell of Th is empty in the free atom, so its count is mixed in from other states, and its weight in the filled states and at the Fermi level depends much on the projection.", "These states are calculated without spin–orbit coupling, which would split Th 5f and Th 6d.", "The remaining notes are on the crystal's structure and ground state.", "r²SCAN can give a metal moments that are too large, or that the real one lacks, and can choose the wrong order."], "caution": "The crystal's structure or ground state is in some doubt; see the notes after the results.", "values": {"filled_shells": {"Th 6d": {"electrons_per_atom": 1.9, "centre_eV": -3.47, "lower_mark_eV": -7.8, "upper_mark_eV": -1.9}, "Th 5f": {"electrons_per_atom": 0.7, "centre_eV": -2.24, "lower_mark_eV": -4.4, "upper_mark_eV": -1.0}, "Tc 4d": {"electrons_per_atom": 6.2, "centre_eV": -2.33, "lower_mark_eV": -4.9, "upper_mark_eV": -0.5}, "As 4s": {"electrons_per_atom": 1.6, "centre_eV": -11.57, "lower_mark_eV": -12.1, "upper_mark_eV": -8.0}, "As 4p": {"electrons_per_atom": 3.5, "centre_eV": -3.81, "lower_mark_eV": -5.2, "upper_mark_eV": -1.7}, "N 2p": {"electrons_per_atom": 3.8, "centre_eV": -2.71, "lower_mark_eV": -4.0, "upper_mark_eV": -1.4}}, "states_at_the_fermi_level_per_eV_per_atom": 0.29, "mean_states_per_eV_per_atom_in_ranges_from_the_fermi_level": {"−1.5 to 0 eV": 0.59, "−0.3 to 0 eV": 0.33, "0 to 0.3 eV": 0.3, "0 to 1.5 eV": 0.38}, "shares_at_the_fermi_level_percent": {"Tc 4d": 79, "As 4p": 8, "Th 6d": 4, "Th 5f": 2, "N 2p": 2, "the rest": 4}, "states_at_the_fermi_level_per_eV_per_atom_of_its_element": {"Th 6d": 0.042, "Th 5f": 0.028, "Tc 4d": 0.93, "As 4s": 0.003, "As 4p": 0.095, "N 2p": 0.021}}, "structure": {"origin_choice": 2, "cell": {"a": 4.05, "c": 8.948}, "sites": [["Th", "2c", 0.25, 0.25, 0.3698], ["Tc", "2a", 0.75, 0.25, 0], ["As", "2c", 0.25, 0.25, 0.835], ["N", "2b", 0.75, 0.25, 0.5]], "relaxed_in": "r²SCAN", "starting_structure": "a calculated one from the Alexandria database"}, "ground_state": {"method": "r²SCAN", "program": "our DFT code", "energy_above_hull_meV_per_atom": 0, "magnetic_order": "ferromagnetic", "kind_of_order_is_decided_in_this_method": false}, "notes_on_the_results": {"notes": ["Within 1.5 eV of the Fermi level the density of states, per eV and atom and averaged over about 0.1 eV, is highest (0.90) at the lower end of that range. Within 1.5 eV of the Fermi level it is lowest (0.27) at +0.80 eV.", "The remaining notes are on the crystal's structure and ground state.", "The magnetic order is undecided, since the lowest states are too close to rank with confidence."]}, "run_times": {"this_property": ["Our DFT code, r²SCAN single point with density of states, 2 runs (8 atoms, 2,048-point k-mesh for the density of states, spin-polarised): 51 s (324 k-points) and 62 s (1,014 k-points) on 16 vCPUs (Intel Xeon)."]}}